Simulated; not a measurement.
{"formula": "Ba(O2)F", "space_group": "Cm", "property": "electric field gradients and quadrupole couplings", "method": {"name": "r²SCAN", "program": "dft", "known_error": "In our tests on 74 crystals, none a known magnet or with a U, 83 quadrupole couplings lay typically 10% from the measured ones, but small ones can be far off, and in four salts with nearly degenerate d orbitals Fe's Mössbauer splittings were mostly 1.6 to 3 times too large."}, "notes": ["The gradients are for atoms at rest. Vzz is the tensor's principal value of largest size. A coupling is the size of eQVzz/h, for the isotope's tabulated quadrupole moment Q (Stone, IAEA, INDC(NDS)-0833, 2021). A site's number counts its element's sites in the structure's order.", "The gradients are those of the magnetic state, whose order, uneven filling of the orbitals or slight distortion can give a site a gradient or an asymmetry that the structure's symmetry forbids. Where it makes a site's atoms differ, the largest is given. An NQR line leaves out the hyperfine field of that order, which would split it.", "The remaining notes are on the crystal's structure and ground state.", "Where the moments lie on non-metals, the gap in r²SCAN can be far narrower than a hybrid functional's.", "r²SCAN can choose the wrong magnetic order, or give one to a crystal that really has none."], "caution": "Some of these results are doubtful; see the notes after them.", "values": {"sites": {"Ba": {"Vzz_1e21_V_per_m2": 9.97, "asymmetry": 0.11, "isotope": "137Ba", "quadrupole_coupling_size_MHz": 56.9, "highest_NQR_line_MHz": 28.5}, "O1": {"Vzz_1e21_V_per_m2": 22.4, "asymmetry": 0.97, "isotope": "17O", "quadrupole_coupling_size_MHz": 13.8, "highest_NQR_line_MHz": 3.68}, "O2": {"Vzz_1e21_V_per_m2": -25.7, "asymmetry": 0.8, "Vzz_axis": "at 90° to its shortest bond (to O)", "isotope": "17O", "quadrupole_coupling_size_MHz": 15.9, "highest_NQR_line_MHz": 4.34}, "F": {"Vzz_1e21_V_per_m2": -0.88, "asymmetry": 0.69}}}, "structure": {"cell": {"a": 7.218, "b": 4.502, "c": 4.446, "beta": 111.68}, "sites": [["Ba", "2a", 0, 0, 0], ["O", "2a", 0.2473, 0, 0.6476], ["O", "2a", 0.377, 0, 0.4992], ["F", "2a", 0.6898, 0, 0.1521]], "relaxed_in": "r²SCAN", "starting_structure": "a calculated one from the Alexandria database"}, "ground_state": {"method": "r²SCAN", "program": "dft", "energy_above_hull_meV_per_atom": 95, "magnetic_order": "ferromagnetic", "kind_of_order_is_decided_in_this_method": false}, "notes_on_the_results": {"notes": ["By Löwdin's projections, O1's p orbital along the axis of Vzz holds 1.12 electrons, and the two across it 1.68 each on average; O2's p orbital along the axis of Vzz holds 1.88 electrons, and the two across it 1.25 each on average. These counts move charge from anions to cations, so they compare only between sites with like neighbours, and to about 0.03 electron. In our tests such counts followed large changes of a gradient, but not always those of about 10%.", "Where the asymmetry is near 1, Vzz's sign and axis say little.", "The remaining notes are on the crystal's structure and ground state.", "The crystal's relaxation began in space group R3m with 4 atoms in the primitive cell, and didn't keep that symmetry.", "The magnetic order is undecided, since the lowest states are too close to rank with confidence.", "The gap depends on the order: in r²SCAN and on the same k-points, another state, with opposed spins and no net moment, has a gap that is 0.18 eV wider."]}, "run_times": {"this_property": ["r²SCAN single point with electric field gradients (8 atoms, 2,048 k-points, spin-polarised): 68 s on 16 vCPUs (AMD EPYC).", "r²SCAN single point (8 atoms, 2,048 k-points, spin-polarised): 1.7 min on 16 vCPUs (AMD EPYC).", "Together these used 46 vCPU-minutes."]}}